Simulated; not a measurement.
{"formula": "Ti6CO3N2", "space_group": "C2/m", "property": "electric field gradients and quadrupole couplings", "method": {"name": "r²SCAN", "program": "dft", "known_error": "In our tests on 74 crystals, 83 quadrupole couplings of various elements lay typically 10% from the measured ones, and within 25% four times in five, though small ones can be far off."}, "notes": ["The gradients are for atoms at rest. Vzz is the tensor's principal value of largest size. A coupling is the size of eQVzz/h, for the isotope's tabulated quadrupole moment Q (Stone, IAEA, INDC(NDS)-0833, 2021). A site's number counts its element's sites in the structure's order."], "caution": "Some of these results are doubtful; see the notes after them.", "structure": {"cell": {"a": 13.226, "b": 3.01, "c": 6.073, "beta": 103.87}, "sites": [["Ti", "4i", 0.1602, 0, 0.0968], ["Ti", "4i", 0.1731, 0, 0.5674], ["Ti", "4i", 0.4949, 0, 0.7634], ["C", "2a", 0, 0, 0], ["O", "2c", 0, 0, 0.5], ["O", "4i", 0.3332, 0, 0.168], ["N", "4i", 0.3337, 0, 0.6675]], "relaxed_in": "r²SCAN", "starting_structure": "a calculated one from the Alexandria database"}, "values": {"sites": {"Ti1": {"Vzz_1e21_V_per_m2": -2.07, "asymmetry": 0.55, "isotope": "49Ti", "quadrupole_coupling_size_MHz": 12.3, "highest_NQR_line_MHz": 2.56}, "Ti2": {"Vzz_1e21_V_per_m2": 1.05, "asymmetry": 0.05, "isotope": "49Ti", "quadrupole_coupling_size_MHz": 6.3, "highest_NQR_line_MHz": 1.35}, "Ti3": {"Vzz_1e21_V_per_m2": 2.19, "asymmetry": 0.55, "isotope": "49Ti", "quadrupole_coupling_size_MHz": 13.1, "highest_NQR_line_MHz": 2.71}, "C": {"Vzz_1e21_V_per_m2": 0.27, "asymmetry": 0.17}, "O1": {"Vzz_1e21_V_per_m2": -0.53, "asymmetry": 0.9, "isotope": "17O", "quadrupole_coupling_size_MHz": 0.325, "highest_NQR_line_MHz": 0.087}, "O2": {"Vzz_1e21_V_per_m2": -0.3, "asymmetry": 0.75, "isotope": "17O", "quadrupole_coupling_size_MHz": 0.184, "highest_NQR_line_MHz": 0.051}, "N": {"Vzz_1e21_V_per_m2": 0.52, "asymmetry": 0.09, "Vzz_axis": "at 57° to its shortest bond (to Ti)", "isotope": "14N", "quadrupole_coupling_size_MHz": 0.259, "highest_NQR_line_MHz": 0.2}}}, "ground_state": {"method": "r²SCAN", "program": "dft", "energy_above_hull_meV_per_atom": 25, "magnetic_order": "none"}, "notes_on_the_results": {"notes": ["By Löwdin's projections, N's p orbital along the axis of Vzz holds 1.43 electrons, and the two across it 1.42 each on average. These counts move charge from anions to cations, so they compare only between sites with like neighbours, and to about 0.03 electron. In our tests an imbalance of under 0.2 electron followed the gradient poorly.", "At Ti1, Ti2, Ti3, C, O1 and O2, a coarser mesh of k-points may change the gradient by up to a quarter, or by 0.04 × 10²¹ V/m² where it is small.", "Where the asymmetry is near 1, Vzz's sign and axis say little."]}, "run_times": {"this_property": ["r²SCAN single point with electric field gradients, 2 runs (12 atoms): 13 s (756 k-points) and 20 s (1,617 k-points) on 16 vCPUs (AMD EPYC).", "r²SCAN single point (12 atoms, 756 k-points): 14 s on 16 vCPUs (AMD EPYC).", "Together these used 13 vCPU-minutes."]}}